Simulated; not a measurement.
{"formula": "NaSrCrH6", "space_group": "F-43m", "property": "magnetocrystalline anisotropy and orbital moments", "method": {"name": "r²SCAN with spin–orbit coupling, in the projected form, by second variation", "program": "dft", "known_error": "On insulators with first-row d³ or high-spin d⁵ ions in our tests, it missed the measured anisotropy by up to 0.35 meV per magnetic atom. On eight of those in the DFT code, second variation missed by up to 0.13 meV, which was half of that crystal's measured value, and gave the wrong sign for one with a tiny anisotropy. r²SCAN has no unique form for spins that can tilt. On 60 random magnets with small cells, in the DFT code but with older PAW data and coarser k-meshes, the spin–orbit part in its multicollinear form, which we trust less, differed from the projected form's by a median of 21%, and had the other sign for 6. In the projected form, second variation came within 10% of self-consistent runs for 56 of the 58 of those that had both."}, "notes": ["The anisotropy is for 0 K, and includes the dipolar energy. We haven't tested the orbital moments against measurements.", "The remaining notes are on the crystal's structure and ground state.", "r²SCAN can choose the wrong magnetic order, or give one to a crystal that really has none."], "caution": "Some of these results are doubtful; see the notes after them.", "structure": {"cell": {"a": 7.493}, "sites": [["Na", "4a", 0, 0, 0], ["Sr", "4b", 0.5, 0.5, 0.5], ["Cr", "4c", 0.25, 0.25, 0.25], ["H", "24g", 0.0214, 0.25, 0.25]], "relaxed_in": "r²SCAN", "starting_structure": "a calculated one, made by putting other elements into a structure from the Materials Project or the Crystallography Open Database and relaxing it with the learned potential PET-OMat"}, "values": {"anisotropy_constant_MJ_per_m3": -0.016, "anisotropy_energy_meV_per_magnetic_atom": -0.011, "easy_plane_at_right_angles_to": "c", "direction_is_clear_of_the_known_error": false, "orbital_moments_μB": {"spins along c": {"Cr": -0.013}, "spins along a": {"Cr": -0.013}}}, "ground_state": {"method": "r²SCAN", "program": "dft", "energy_above_hull_meV_per_atom": 0, "magnetic_order": "antiferromagnetic"}, "notes_on_the_results": {"notes": ["In the calculated order, spins are opposed in 2/3 of the Cr–Cr pairs at 5.30 Å and in none at 7.49 Å. The real crystal's pattern can be another.", "Spin–orbit coupling is added to the collinear state by second variation. In r²SCAN the spin moments within atomic spheres are Cr ±2.03 μB. Without spin–orbit coupling, and on a rough k-mesh, the gap is about 3.3 eV.", "The spins come out lying in the plane at right angles to c. Along c they cost 0.0106 meV per magnetic atom more, so K = −0.0162 MJ/m³, to within about 0.0001 from the k-points and their smearing. K is less than semilocal functionals usually miss by in an insulator, so which direction is easier isn't settled. The order has less symmetry than the crystal, and this is for the domain whose spins are reversed by the shortest step along [011] and kept by that along [110].", "In meV per magnetic atom, the energy along a less that along c is made of +0.0036 from spin–orbit coupling in second variation and −0.0142 from the dipolar fields between the atoms (without a sample's shape). Half the change in each element's spin–orbit energy is Na +0.0000, Sr +0.0017, Cr +0.0018, H +0.0000. That splits what two elements cause together equally between them, and would add up to the first part if second order were exact.", "Orbital moments are means over a site's atoms, projected on orthogonalised (Löwdin) atomic orbitals, in second variation, and positive where parallel to the atom's spin.", "The dipolar part is summed over the spin density of the run without spin–orbit coupling. It leaves out each atom's field on itself, taking an atom to be all the points that lie nearest to it.", "In its projected form, r²SCAN sees the spin density only along the direction that is being tested, so a tilt of the spins away from that direction has no exchange field.", "The finest k-mesh has 600 points, with a smearing of 0.05 eV. The directions are compared by their free energies at that smearing. The PAW data and the cutoff, of 561 eV, are the defaults of the DFT code.", "The remaining notes are on the crystal's structure and ground state.", "Without a U, the gap in r²SCAN of a compound with moments on an open d shell can be several times too narrow."]}, "run_times": {"this_property": ["r²SCAN single point (18 atoms, 75 k-points, spin-polarised): 13 s on 4 vCPUs (Intel Xeon).", "NumPy and SciPy, dipolar sum over the spin density: 9 s on 4 vCPUs (Intel Xeon).", "r²SCAN single point with force-theorem magnetic anisotropy, continued from the converged state (18 atoms, 75 k-points, 600-point k-mesh for the non-self-consistent bands, spin-polarised): 2.1 min on 4 vCPUs (Intel Xeon).", "Together these used 9.9 vCPU-minutes."]}}